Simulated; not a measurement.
{"step": "SiClF3* → SiF3* + Cl*", "face": "δ-Ni₂Si(100)", "about": "Part of a network of reactions for the thermal atomic layer deposition of Ni2Si on itself. The slab was cut from the crystal at rev-vdW-DF2's lattice (a = 5.016, b = 3.715, c = 7.040 Å), and is 6.9 Å thick, with its lowest 44% of atoms held and Ni outermost. In rev-vdW-DF2 it had the lowest surface energy, by only 1 to 3%, of 57 endings of 9 low-index faces that aren't polar, each in its smallest cell, at chemical potentials midway between those of the film's equilibria with its two neighbouring solids. In rev-vdW-DF2's tests of this slab with Cl, CO and an adatom, a finer k-mesh than the energies' moved an energy of adsorption by up to 0.007 eV (0.5%), a wider cell (where the site was the same) by 0.009 eV (0.7%), and more held layers by 0.07 eV (5.0%), where the percentages are of those energies' mean size. The film is taken to be this form of the crystal, though it may grow in another, or be amorphous.", "method": "Plane-wave PAW DFT in our DFT code. rev-vdW-DF2 made the structures and vibrations, from starts that learned potentials proposed, and r²SCAN+rVV10, optB88-vdW and RPBE are single points on those structures. optB88-vdW is close kin to rev-vdW-DF2, so their agreement shows little, and RPBE has no dispersion, so it binds large fragments too weakly. A star marks what is adsorbed. Each fragment is alone in its cell on a clean face, where a film that grows is crowded and rough. Energies are electronic, with no zero-point energy unless they say so. The slab is Ni48Si24, with its lowest 32 atoms held, in a cell of 1.05 nm² by 25 Å, with a dipole correction. Its k-mesh is 2×2 shifted for structures and 3×3 for energies, which are extrapolated from a Gaussian smearing of 0.2 eV. Each energy had a search for lower electronic states. rev-vdW-DF2's also tested for a magnet, and the other methods have spin only where it found one. Wavenumbers are with the slab held still, so by the reduced mass the stretch of a bond to one of its atoms is too low, by up to about half where that atom is much the lighter. Reactants and products are each at their lowest found, and apart, from runs that aren't among those timed here. For a metal complex that any cycle doses, a whole silane, H2, O2, O3 and N2O, that is only among the forms in which it lands from the gas. Free molecules and solids were relaxed in rev-vdW-DF2 too, in cells and meshes of their own, and each method has one cutoff for them and the slab. Atoms count as bonded within 1.22 times the sum of their covalent radii plus 0.1 Å, and hollows of different stacking aren't told apart.", "search": "The learned potential PET-MAD began 18 scans and 40 guesses with the bonds half made, and refined the lowest, which it also tried at 24 other places. Another learned potential climbed from 32 copies of the lowest tops. DFT tried 3 of the lowest paths, and a lower one may exist. Moves between sites and conformers are taken to be faster than the step. One calculator jumped between all these structures, which is the likely cause of any warning on its trajectory's energy.", "known_errors": ["Against 15 barriers of small molecules on Ru, Rh, Ir and NiAl, derived from measurements (three are those of functionals that match molecular beams, one of them RPBE), the mean absolute error was 0.41 eV (46% of the mean size) in rev-vdW-DF2, 0.50 (55%) in r²SCAN+rVV10, 0.35 (39%) in optB88-vdW and 0.16 (18%) in RPBE. On average rev-vdW-DF2 put the 7 from the gas 0.56 eV (77%) too low, the 5 splittings on the surface 0.29 eV (31%) too low and the 3 recombinations 0.28 eV (22%) too high. In rev-vdW-DF2, 29 differences between them of over 0.2 eV (0.87 on average) were 58% off, and 86% had the right sign. So rev-vdW-DF2 missed our pass mark (0.2 eV and 25%, with differences under 50% off and 85% right in sign). RPBE met it. Trends between faces are barely tested. No measured case had a halogen, a precursor or a large ligand, or was on Mo or a silicide.", "A random 162 steps were searched again on PET-MAD alone, about three times as hard and from another seed. In rev-vdW-DF2 its top was over 0.1 eV lower (about 14% of a typical barrier) in 24, and that much higher in 11. Only 10 of the lower ones were converged saddles that lead to the products, and those were at most 0.5 eV lower.", "As a test of the program alone, VASP made r²SCAN+rVV10 single points on the same structures for 1099 steps of smaller fragments without spin. Its barriers differed from our DFT code's by a mean 0.004 eV (0.6% of their mean size), and by at most 0.03."], "outcome": "The top is a saddle that was converged on DFT's forces, with a negative curvature along its mode. DFT relaxations from its two sides gave the structures before and after it. Those could stop at 0.05 eV/Å, so either may be a shelf and no true minimum.", "top_above_the_reactants_eV": {"rev-vdW-DF2": 0.32, "r²SCAN+rVV10": 0.29, "optB88-vdW": 0.37, "RPBE": 0.51, "range": "0.22 eV, 59% of their mean size (0.08 eV without RPBE)"}, "top_above_the_free_molecule_eV": {"rev-vdW-DF2": -0.17, "r²SCAN+rVV10": -0.36, "optB88-vdW": -0.18, "RPBE": 0.63, "range": "0.99 eV, 296% of their mean size (0.19 eV without RPBE)", "signs": "differ, but only by RPBE's"}, "reaction_energy_eV": {"rev-vdW-DF2": -0.93, "r²SCAN+rVV10": -0.96, "optB88-vdW": -0.87, "RPBE": -0.71, "range": "0.25 eV, 29% of their mean size (0.09 eV without RPBE)", "signs": "agree"}, "rates": {"about": "By transition-state theory, at kT/h over the highest in free energy of the top and the two sides, with no tunnelling, diffusion or count of equivalent paths. Where two fragments meet, a constant is per site, and is to be multiplied by both coverages. The adsorbate's atoms vibrate harmonically on a rigid slab, with imaginary modes and those under 50 cm⁻¹ raised to that, which understates the entropy of what is loosely bound.", "°C": [200, 300, 400], "forward": {"rev-vdW-DF2_zero_point_change_to_the_top_eV": -0.03, "rev-vdW-DF2_prefactor_over_the_top_at_300_°C_per_s": "1.0e+12", "log10_rate_constant_per_s": {"rev-vdW-DF2": [8.9, 9.5, 9.9], "r²SCAN+rVV10": [9.1, 9.7, 10.0], "optB88-vdW": [8.3, 9.0, 9.5], "RPBE": [6.8, 7.7, 8.4], "range": [2.3, 2.0, 1.6], "range_without_RPBE": [0.8, 0.7, 0.5]}}, "backward": {"rev-vdW-DF2_zero_point_change_to_the_top_eV": 0.01, "rev-vdW-DF2_prefactor_over_the_top_at_300_°C_per_s": "4.0e+12", "log10_rate_constant_per_s": {"rev-vdW-DF2": [-0.7, 1.6, 3.3], "r²SCAN+rVV10": [-0.8, 1.5, 3.2], "optB88-vdW": [-0.7, 1.6, 3.3], "RPBE": [-0.5, 1.8, 3.4], "range": [0.3, 0.3, 0.2], "range_without_RPBE": [0.1, 0.1, 0.1]}}, "from_the_gas": {"about": "Of an ideal gas that is trapped at every collision, and then either leaves or takes this step, on 15 sites a nm².", "collisions_per_site_and_s_at_10_Pa": [7400.0, 6700.0, 6200.0], "log10_chance_per_collision": {"rev-vdW-DF2": [-2.5, -2.6, -2.7], "r²SCAN+rVV10": [-0.5, -1.0, -1.2], "optB88-vdW": [-2.4, -2.5, -2.6], "RPBE": [-11.0, -9.7, -8.7], "range": [10.5, 8.7, 7.5], "range_without_RPBE": [2.0, 1.6, 1.5]}}}, "in_rev-vdW-DF2": {"apart": {"SiClF3*": "Cl to 1 Ni", "Cl*": "Cl to 2 Ni", "SiF3*": "Si to 1 Ni; F to 1 Ni"}, "along_the_path": {"before": {"eV_against_the_top_on_the_structures_mesh": -0.31, "parting_Si2–Cl5_Å": 2.04, "bonded": "Cl to 1 Ni"}, "top": {"eV_against_the_top_on_the_structures_mesh": 0.0, "parting_Si2–Cl5_Å": 2.15, "bonded": "Si to 1 Ni; F to 1 Ni; Cl to 1 Ni"}, "after": {"eV_against_the_top_on_the_structures_mesh": -0.89, "parting_Si2–Cl5_Å": 3.28, "bonded": "Si to 1 Ni; F to 1 Ni; Cl to 2 Ni"}}, "at_the_top": {"bonds_to_the_slab_Å": {"Si2–Ni(s)": [2.53], "F4–Ni(s)": [2.21], "Cl5–Ni(s)": [2.27]}, "own_bonds_Å": {"F1–Si2": 1.6, "Si2–F3": 1.6, "Si2–F4": 1.64, "Si2–Cl5": 2.15}, "bader_charge_e": -0.26, "bader_charges_e": {"F1": -0.86, "Si2": 2.93, "F3": -0.83, "F4": -0.85, "Cl5": -0.64}, "work_function_eV": {"clean": 4.95, "with_it": 5.34}, "d_band_centre_of_the_bonded_atoms_when_clean_eV": -1.34, "largest_move_of_a_slab_atom_Å": 0.21, "wavenumbers_cm-1": "61i 40 42 54 74 151 176 222 279 303 362 447 719 832 885", "structure_Å": "F1 0.00 0.00 2.11; Si2 1.09 1.15 2.32; F3 1.25 1.15 3.92; F4 2.59 0.57 2.01; Cl5 0.40 3.19 2.27; Ni(s) 0.77 2.42 0.16; Ni(s) 3.39 0.00 0.02"}}, "notes": ["SiClF3* is taken as it lands from the gas, with no full bond from its Si to the slab. A form with one may be much lower, and may be the one in which it lands on another face.", "In RPBE the reactant lies above the free molecule at this structure, so that method's rates here mean little."], "run_times": ["a search for a fragment's poses with the learned potential PET-MAD (77 atoms): 645 s on 16 vCPUs (Intel Xeon).", "a search for a step's saddles with the learned potential PET-MAD (77 atoms): 1,857 s on 16 vCPUs (Intel Xeon).", "rev-vdW-DF2 search for a saddle and its ends in our DFT code, with the learned potential PET-MAD choosing the steps, 2 runs (77 atoms): 454 to 2,522 s each on 16 vCPUs (AMD EPYC, Intel Xeon).", "rev-vdW-DF2 relaxation of a slab in our DFT code (72 atoms): 23 s on 16 vCPUs (AMD EPYC).", "rev-vdW-DF2 single point on a slab in our DFT code, with a search for lower electronic states, 3 runs (72 to 77 atoms): 17 to 246 s each on 16 vCPUs (AMD EPYC).", "r²SCAN+rVV10 single point on a slab in our DFT code, with a search for lower electronic states, 2 runs (72 to 77 atoms): 100 to 177 s each on 16 vCPUs (AMD EPYC).", "optB88-vdW single point on a slab in our DFT code, with a search for lower electronic states, 2 runs (72 to 77 atoms): 37 to 62 s each on 16 vCPUs (AMD EPYC).", "RPBE single point on a slab in our DFT code, with a search for lower electronic states, 2 runs (72 to 77 atoms): 30 to 79 s each on 16 vCPUs (AMD EPYC, Intel Xeon).", "searches for saddles and their ends with a learned potential, and not DFT (77 atoms): 21 s on one shared H100.", "rev-vdW-DF2 force constants of an adsorbate by finite differences in our DFT code (77 atoms): 392 s on 16 vCPUs (AMD EPYC)."]}